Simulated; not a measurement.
{"formula": "ScFe2Pt9", "space_group": "P4/mmm", "property": "altermagnetism and spin splitting", "method": {"name": "r²SCAN", "program": "dft", "known_error": "Its classing of a given order agreed with a second analysis for all 137 antiferromagnets in our tests, so it is as sure as the calculated order and structure."}, "notes": ["In the calculated order, spins are opposed in all of the Fe–Fe pairs at 3.78 Å and in none at 3.93 Å. The real crystal's pattern can be another.", "The values leave out spin–orbit coupling.", "The remaining notes are on the crystal's structure and ground state.", "r²SCAN puts the magnetic metals Cr, Fe and Co too low in energy beside many of their compounds, so one that has been made can seem unstable, most of all where that element is among its competing phases.", "A non-collinear magnetic order, of which none was calculated, may be lower.", "r²SCAN can give a metal moments that are too large, or that the real one lacks, and can choose the wrong order."], "values": {"is_altermagnet": false, "largest_spin_moment_within_a_sphere_μB": 3.62}, "structure": {"cell": {"a": 3.929, "c": 11.688}, "sites": [["Sc", "1a", 0, 0, 0], ["Fe", "2g", 0, 0, 0.3382], ["Pt", "1c", 0.5, 0.5, 0], ["Pt", "2e", 0, 0.5, 0.5], ["Pt", "2h", 0.5, 0.5, 0.3363], ["Pt", "4i", 0, 0.5, 0.1736]], "relaxed_in": "r²SCAN", "starting_structure": "a calculated one from the Alexandria database"}, "ground_state": {"method": "r²SCAN", "program": "dft", "energy_above_hull_meV_per_atom": 3, "magnetic_order": "antiferromagnetic"}, "notes_on_the_results": {"notes": ["It isn't an altermagnet, since a translation takes one spin's atoms to the other's, which makes the two spins' bands the same at every k-point. None of the orders that were searched is one."]}}